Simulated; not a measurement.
{"formula": "CsOH·3H2O", "space_group": "P2_1/c", "property": "point defect", "of": {"defect": "interstitial Li"}, "method": {"name": "HSE06 supercell at one k-point, with the atoms held where r²SCAN+rVV10 left them after a search in PBEsol, and corrected for its size", "program": "VASP 6.6.1, with our DFT code for the band gap and the permittivities, and pydefect 0.10.1 for the correction"}, "notes": ["Charges from +1 to −1 were calculated, in a supercell of 96 atoms whose images lie 10.4 Å apart. There, at one mean-value k-point, away from Γ, VASP relaxed seven defect structures with PBEsol, and then, with r²SCAN+rVV10, the best at each charge that the defect held. A relaxation stops, often at its first step in the second functional, once it is predicted to gain under 4 meV more in the first or 8 meV in the second, and that gain is counted. One that runs out of steps may have up to 50 meV left. The size correction (after Kumagai and Oba) uses a static permittivity of 6.7 to 7.7 by axis.", "The study in r²SCAN has these doubts. A charge more negative than 0 would be unusual for this defect, and isn't counted. Its last electrons may be trapped on the host's atoms beside it. Whether a charge more negative than 0 is stable isn't known, since that turns on an energy that this method can't give. The hybrid ran only on its structures, so a level beside a charge of −1 isn't settled here either.", "Only its likeliest places were calculated, so a lower one may have been missed. Only the nearest neighbours are listed, so longer bonds may be left out.", "The remaining notes are on the crystal's structure and ground state.", "The gap in r²SCAN+rVV10 is typically 20 to 30% too narrow, by our tests."], "caution": "Some of these results are doubtful; see the notes after them.", "values": {"host_band_gap_eV": 6.51, "stable_charges": [1, 0], "further_charges_may_be_stable": true, "transition_levels": [{"charges": "+1/0", "above_valence_band_eV": 6.39, "below_conduction_band_eV": 0.12, "kind": "shallow donor"}]}, "structure": {"cell": {"a": 8.597, "b": 5.923, "c": 12.125, "beta": 127.78}, "sites": [["Cs", "4e", 0.1822, 0.1578, 0.2428], ["O", "4e", 0.002, 0.7067, 0.0973], ["O", "4e", 0.2696, 0.6281, 0.4361], ["O", "4e", 0.3042, 0.5345, 0.111], ["O", "4e", 0.4957, 0.1831, 0.1369], ["H", "4e", 0.1129, 0.1207, 0.4807], ["H", "4e", 0.1152, 0.6448, 0.1048], ["H", "4e", 0.3013, 0.6491, 0.0518], ["H", "4e", 0.3419, 0.5129, 0.5102], ["H", "4e", 0.3532, 0.6577, 0.4073], ["H", "4e", 0.4294, 0.6295, 0.263], ["H", "4e", 0.4235, 0.1724, 0.6268]], "relaxed_in": "r²SCAN+rVV10", "starting_structure": "a measured one from the Crystallography Open Database"}, "ground_state": {"method": "r²SCAN+rVV10", "program": "our DFT code", "energy_above_hull_meV_per_atom": 0, "magnetic_order": "none"}, "notes_on_the_results": {"notes": ["VASP then ran HSE06 on three of the defect's structures and on the perfect cell, with the atoms held. Those are the states that were stable in r²SCAN or might become so, and the hybrid hasn't tested any other charge. The valence-band top is the perfect cell's highest level, moved by r²SCAN's step from its k-point to the true top, and the gap of 6.5 eV is HSE06's by our DFT code.", "As the Fermi level rises through the gap, the defect's charge goes from +1 to 0. (+1/0) is shallow: no deeper state of its electron was found, and a hydrogen-like model with a calculated band mass of 0.46 free-electron masses binds it by roughly 0.12 eV. No negative state was found to be stable in the gap (though −1 misses by only 0.09 eV).", "Counting from the valence-band top, the study from r²SCAN+rVV10's energies, in the same gap, has (+1/0) at 6.27 eV; (0/−1) at 6.37 eV. Not all of that study's levels are settled.", "At a charge of +1, it has 3 O at 1.87 to 1.91 Å and 1 H at 2.27 Å, and one O atom has moved 0.9 Å towards it.", "A shallow level's depth isn't the hybrid's own, since the model takes its mass and permittivity from the study in r²SCAN. HSE06 often makes so wide a gap too narrow, by a few tenths of an eV or, in the widest, by over 2 eV, so levels may lie further from one edge or both than is given, and one just inside the true gap may be missed.", "The remaining notes are on the crystal's structure and ground state.", "Its volume ends 6% smaller than in the measured structure from which it began. The calculation leaves out thermal and zero-point expansion."], "on_the_method": {"known_error": "This sort of defect wasn't checked systematically, but donors' levels deeper than 0.1 eV were 0.3 eV from measured ones on average, and anion vacancies' 0.5 eV."}}, "run_times": {"this_property": ["Our DFT code, r²SCAN single point, 2 runs (48 atoms): 7 s (24 k-points) and 13 s (80 k-points) on 16 vCPUs (AMD EPYC).", "Our DFT code, r²SCAN single point with band energies, 2 runs (48 atoms, 24 k-points): 8 s (bands at 21 k-points) and 16 s (bands at 72 k-points) on 16 vCPUs (AMD EPYC).", "Our DFT code, HSE06 single point with band energies (48 atoms, 12 k-points, bands at 2 k-points): 1.9 min on 16 vCPUs (AMD EPYC).", "Our DFT code, r²SCAN single point with band energies (48 atoms, 48 k-points, bands at 4 k-points): 9 s on 16 vCPUs (AMD EPYC).", "Our DFT code, r²SCAN DFPT Γ-point phonons, permittivity and Born charges with their ground state (48 atoms, 24 k-points, further k-points of its own for the field's response): 74 s on 16 vCPUs (AMD EPYC).", "pydefect, finite-size charge corrections, 9 runs: 2 to 3 s each on 4 vCPUs, summing to 24 s.", "Its runs, timed or not, include those on the perfect crystal, and the semilocal search for the defect's structures."]}}